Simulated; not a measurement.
{"fragment": "CH2NH2", "formula": "CH4N", "face": "tetragonal WSi₂(112)", "about": "Part of a network of reactions for the thermal atomic layer deposition of WSi2 on itself. The slab was cut from the crystal at rev-vdW-DF2's lattice (a = 3.226, c = 7.858 Å), and is 8.4 Å thick, with its lowest 57% of atoms held and Si outermost. In rev-vdW-DF2 it had the lowest surface energy of 19 endings of 9 low-index faces that aren't polar, each in its smallest cell, at chemical potentials midway between those of the film's equilibria with its two neighbouring solids. In rev-vdW-DF2's tests of this slab with Cl, CO and an adatom, a finer k-mesh than the energies' moved an energy of adsorption by up to 0.005 eV (0.3%), a wider cell (where the site was the same) by 0.04 eV (2.4%), and more held layers by 0.09 eV (5.5%), where the percentages are of those energies' mean size. Its outer atoms shift off their symmetric places, in patterns that lie within 0.02 eV a cell of one another. The film is taken to be this form of the crystal, though it may grow in another, or be amorphous.", "method": "Plane-wave PAW DFT. rev-vdW-DF2 made the structures and vibrations, from starts that learned potentials proposed, and r²SCAN+rVV10, optB88-vdW and RPBE are single points on those structures. optB88-vdW is close kin to rev-vdW-DF2, so their agreement shows little, and RPBE has no dispersion, so it binds large fragments too weakly. A star marks what is adsorbed. Each fragment is alone in its cell on a clean face, where a film that grows is crowded and rough. Energies are electronic, with no zero-point energy unless they say so. The slab is W24Si60, with its lowest 48 atoms held, in a cell of 1.24 nm² by 25 Å, with a dipole correction. Its k-mesh is 2×2 shifted for structures and 3×3 for energies, which are extrapolated from a Gaussian smearing of 0.2 eV. Each energy had a search for lower electronic states. rev-vdW-DF2's also tested for a magnet, and the other methods have spin only where it found one. Free molecules and solids were relaxed in rev-vdW-DF2 too, in cells and meshes of their own, and each method has one cutoff for them and the slab. Atoms count as bonded within 1.22 times the sum of their covalent radii plus 0.1 Å, and hollows of different stacking aren't told apart. Wavenumbers are with the slab held still, so by the reduced mass the stretch of a bond to one of its atoms is too low, by up to about half where that atom is much the lighter.", "search": "The learned potential PET-MAD relaxed 40 starts, which were made by docking it at random sites. It then tried 16 changes to the lowest. Another learned potential relaxed 96 more starts. DFT relaxed 5 of the proposed structures.", "known_errors": ["Against 9 binding energies of H, O and small molecules on Ru, Rh and Ir, derived from measurements, the mean absolute error was 0.33 eV (29% of the mean size) in rev-vdW-DF2, 0.49 (43%) in r²SCAN+rVV10, 0.33 (29%) in optB88-vdW and 0.29 (25%) in RPBE. In rev-vdW-DF2, all of them were too strong. RPBE's error is mostly that of NH₃ and two alkanes, which it binds too weakly or not at all. In rev-vdW-DF2, 7 differences between them of over 0.2 eV (0.61 on average) were 25% off, and 100% had the right sign. So rev-vdW-DF2 missed our pass mark (0.2 eV and 25%, with differences under 50% off and 85% right in sign). Trends between faces are barely tested. No measured case had a halogen, a precursor or a large ligand, or was on Mo or a compound.", "A random 75 early fragments were searched again, about three times as hard and from another seed. In rev-vdW-DF2 that found a state over 0.1 eV lower (3% of a mean formation energy) in 6 of them, by at most 0.8 eV. The larger ones among them had had about 50 to 65 starts on PET-MAD, where later ones have 112."], "formation_energy_eV": {"reaction": "CH4(g) + NH3(g) → CH2NH2* + 1.5 H2(g)", "rev-vdW-DF2": 0.29, "r²SCAN+rVV10": 0.33, "optB88-vdW": 0.29, "RPBE": 0.97, "range": "0.68 eV, 145% of their mean size (0.04 eV without RPBE)", "signs": "agree"}, "in_rev-vdW-DF2": {"bonded": "C to 1 Si; N to 1 Si", "bonds_to_the_slab_Å": {"C1–Si(s)": [1.96], "N4–Si(s)": [2.11]}, "own_bonds_Å": {"C1–H2": 1.1, "C1–H3": 1.1, "C1–N4": 1.49, "N4–H5": 1.03, "N4–H6": 1.03}, "bader_charge_e": -0.61, "bader_charges_e": {"C1": -0.3, "H2": 0.03, "H3": 0.03, "N4": -1.12, "H5": 0.38, "H6": 0.38}, "work_function_eV": {"clean": 4.63, "with_it": 3.9}, "largest_move_of_a_slab_atom_Å": 0.16, "poses_and_their_eV_above_it_on_the_structures_mesh": [["C to 1 Si; N to 1 Si", 0.0], ["C to 1 Si", 0.12], ["C to 1 Si", 0.15], ["C to 1 Si; N to 1 W", 0.33]], "structure_Å": "C1 0.00 0.00 1.86; H2 -0.76 0.34 2.58; H3 1.00 0.30 2.21; N4 -0.01 -1.49 1.70; H5 -0.95 -1.87 1.86; H6 0.66 -1.97 2.31; Si(s) -0.25 0.72 0.06; Si(s) 0.32 -1.73 -0.38"}, "run_times": ["a search for a fragment's poses with the learned potential PET-MAD (90 atoms): 196 s on 16 vCPUs (Intel Xeon).", "relaxations with a learned potential, and not DFT (90 atoms): 15 s on one shared H100.", "rev-vdW-DF2 relaxation of a slab, 6 runs (84 to 90 atoms): 26 to 320 s each on 16 vCPUs (AMD EPYC, Intel Xeon).", "rev-vdW-DF2 single point on a slab, with a search for lower electronic states, 3 runs (84 to 90 atoms): 16 to 229 s each on 16 vCPUs (AMD EPYC).", "r²SCAN+rVV10 single point on a slab, with a search for lower electronic states, 2 runs (84 to 90 atoms): 82 to 91 s each on 16 vCPUs (AMD EPYC).", "optB88-vdW single point on a slab, with a search for lower electronic states, 2 runs (84 to 90 atoms): 29 to 46 s each on 16 vCPUs (AMD EPYC).", "RPBE single point on a slab, with a search for lower electronic states, 2 runs (84 to 90 atoms): 19 to 52 s each on 16 vCPUs (AMD EPYC, Intel Xeon).", "rev-vdW-DF2 force constants of an adsorbate by finite differences in the DFT code (90 atoms): 330 s on 16 vCPUs (AMD EPYC)."]}